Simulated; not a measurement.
{"formula": "LuYO3", "space_group": "Pnma", "property": "effective masses", "method": {"name": "r²SCAN without spin–orbit coupling or phonons, as the bare bands' conductivity masses, averaged over each edge's carriers at 300 K", "program": "The DFT code and BoltzTraP2 26.3.1", "known_error": "In our tests against HSE06 with spin–orbit coupling, r²SCAN's mean masses were 8% off for the electrons of 12 semiconductors and 13% off for the holes of nine, which were mostly too light."}, "notes": ["A carrier's mass is the harmonic mean over directions.", "The distance to the next band is the least at one k-point, among the states within 0.1 eV of the edge.", "r²SCAN puts lutetium's filled 4f level too high, so it may form the valence top here or mix into it, where a real crystal's doesn't.", "The remaining notes are on the crystal's structure and ground state.", "The gap in r²SCAN is typically 20 to 30% too narrow, by our tests."], "caution": "The crystal's structure or ground state is in some doubt; see the notes after the results.", "structure": {"cell": {"a": 5.854, "b": 8.254, "c": 5.576}, "sites": [["Lu", "4a", 0, 0, 0], ["Y", "4c", 0.0571, 0.25, 0.4789], ["O", "4c", 0.4251, 0.25, 0.6464], ["O", "8d", 0.1904, 0.578, 0.6867]], "relaxed_in": "r²SCAN", "starting_structure": "a calculated one from the Alexandria database"}, "values": {"electron_mass_mₑ": 0.51, "electron_masses_by_direction_mₑ": {"along b": 0.44, "along c": 0.49, "along a": 0.64}, "electron_density_of_states_mass_mₑ": 0.5, "effective_density_of_conduction_states_at_300_K_per_cm3": 8.8e+18, "conduction_bottom_at": "Γ", "distance_to_the_next_conduction_band_eV": 0.55, "hole_mass_mₑ": 1.6, "hole_masses_by_direction_mₑ": {"along b": 1.3, "along a": 1.4, "along c": 2.2}, "hole_density_of_states_mass_mₑ": 1.4, "effective_density_of_valence_states_at_300_K_per_cm3": 4.3e+19, "valence_top_at": "Γ", "distance_to_the_next_valence_band_eV": 0.01}, "ground_state": {"method": "r²SCAN", "program": "dft", "energy_above_hull_meV_per_atom": 74, "magnetic_order": "none"}, "notes_on_the_results": {"notes": ["The remaining notes are on the crystal's structure and ground state.", "Another structure of this formula, one built by analogy with a form of TmYO₃, in space group C2, lies 72 meV per atom below the crystal."]}, "run_times": {"this_property": ["r²SCAN single point with band energies, 5 runs (20 atoms, 36 k-points): from 10 s (bands at 45 k-points) to 28 s (bands at 320 k-points) on 16 vCPUs (AMD EPYC), summing to 1.7 min.", "r²SCAN single point with band energies (20 atoms, 36 k-points, bands at 29 k-points): 24 s on 4 vCPUs (AMD EPYC).", "BoltzTraP2, band interpolation and Boltzmann transport (20 atoms, 10 bands, 500 irreducible k-points): 26 s on 4 vCPUs (Intel Xeon).", "Together these used 30 vCPU-minutes."]}}